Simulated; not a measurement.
{"title": "Diffusion of Re through Os, by vacancies", "series": ["Guests in Os, on the host's site", "Re in elemental metals, on the host's site"], "method": "Plane-wave PAW DFT in our DFT code, in a neutral periodic cell of the ideal crystal, of fixed size, at 0 K, with no zero-point energy or spin–orbit coupling. The learned potential PET-OMat-S 1.0 proposed starting structures, and gives none of the values. r²SCAN relaxed them with quicker settings: a 3×3×2 k-mesh, a smearing of 0.2 eV, coarser grids, larger cores for a host's late metals, and plane waves that fade out around 390 eV. r²SCAN's energies are single points at those structures, on a 6×6×5 mesh (interpolated from a coarser one) with that cutoff at 570 eV and a search for lower electronic and magnetic states, and are extrapolated from a smearing of 0.1 eV to none. PBEsol, RPBE and optB86b-vdW gave single points on the coarse mesh, with spin only where r²SCAN has moments and with those structures stretched to each one's own lattice, and take r²SCAN's correction for the mesh.", "search": "The potential found 10 forms and tried 37 paths between them. r²SCAN then made 10 relaxations, screened the saddles that could matter by single points, and made 14 climbing-image elastic bands, from bent starts. No saddle's vibrations were calculated. The search allows one vacancy, within 4.9 Å of the guest, and at most one host atom on a wrong site, so it leaves out clusters of vacancies. This is diffusion through the perfect lattice, while in a real film grain boundaries are often much faster.", "definitions": "The migration barrier is the highest saddle of the lowest path found on which the guest can travel without end, over the defect's lowest form. The pair has to travel as a whole, so the vacancy must also get round the guest, or leave it and come back. A binding energy is positive where the two attract. The activation energies are the highest saddle over the lone guest on its site, with and without the cost of making the vacancy, and hold at low temperature while few guests are paired. But where a vacancy costs less than the binding energy, most guests on these sites are paired in equilibrium, so the one with equilibrium vacancies counts from the pair, and equals the migration barrier. Clusters aren't allowed for. A guest that prefers another sort of site has to pay that difference too. A removed host atom joins the host. A relaxation volume is by how much the defect would swell the crystal at a fixed shape (which the bulk modulus also assumes), and directions are on the conventional cell's three axes.", "known_errors": "Against measurements, the main method's activation energies were 7% off on average (0.23 eV, and at worst 32% too low, for Pt in Pt) for self-diffusion in 9 metals, and 6% off on average (0.22 eV, and at worst 17% too high, for Al in Zr) for 14 solutes in Ni, W, Ti and Zr. Differences between guests in one host were off by 0.28 eV, which is 74% of their mean size, and 10 of the 11 over 0.3 eV had the right sign. That misses our mark for the differences. The barrier wasn't checked apart from the other terms. In tests, a final mesh 1.6 times as dense moved 9 barriers by 0.01 eV on average (0.4% of their size, and 0.03 eV at most), and 21 vacancies' formation energies by 0.03 eV on average (1.4% of their size, and 0.13 eV at most). Cells of twice the size moved 14 barriers by 0.09 eV on average (3.0% of their size, and 0.39 eV at most), and 12 vacancies' formation energies by 0.07 eV on average (2.3% of their size, and 0.29 eV at most). VASP in our DFT code's place moved 7 barriers by 0.01 eV on average (0.3% of their size, and 0.02 eV at most), and 4 vacancies' formation energies by 0.01 eV on average (0.3% of their size, and 0.02 eV at most). The search can miss a lower path or form. Of 53 routes that a test searched again, twice as hard and with other potentials, 4 ended with a saddle or a resting form over 0.1 eV lower, and 2 with one that much higher, by up to 23% of the barrier. Binding energies are less sure in proportion. The denser mesh moved 7 of them by 0.03 eV on average (9% of their size, and 0.06 eV at most), and the larger cells moved 10 by 0.04 eV (10%, and 0.14 eV at most).", "host": {"name": "Os", "structure": "hexagonal close-packed", "space_group": "P6_3/mmc (194)", "r²SCAN lattice constants, Å": [2.738, 2.738, 4.318], "r²SCAN bulk modulus, GPa": 427, "supercell": "96 sites, at least 10.95 Å from their images"}, "values": {"migration barrier, eV": {"r²SCAN": 3.24, "PBEsol": 3.27, "RPBE": 3.01, "optB86b-vdW": 3.11}, "vacancy's formation energy, eV": {"r²SCAN": 3.27, "PBEsol": 3.48, "RPBE": 3.08, "optB86b-vdW": 3.31}, "activation energy with equilibrium vacancies, eV": {"r²SCAN": 6.53, "PBEsol": 6.78, "RPBE": 6.11, "optB86b-vdW": 6.44}, "binding energy of the lowest pair, eV": {"r²SCAN": -0.02, "PBEsol": -0.02, "RPBE": -0.02, "optB86b-vdW": -0.03}, "activation energy at a fixed concentration of vacancies, eV": {"r²SCAN": 3.26, "PBEsol": 3.3, "RPBE": 3.03, "optB86b-vdW": 3.13}, "r²SCAN binding energy of a pair 4.71 Å apart, eV": -0.02, "the path's highest hop that moves the guest": {"in which": "the guest moves 2.59 Å", "its top over the lowest pair, eV": {"r²SCAN": 3.11, "PBEsol": 3.15, "RPBE": 2.92, "optB86b-vdW": 3.01}}, "directions": "That barrier is for travel within the (0 0 1) plane or any equivalent. A vacancy that goes further than 4.9 Å from the guest wasn't tried, and might open more directions at that barrier.", "migration barrier in all three dimensions (an upper bound), eV": {"r²SCAN": 3.37, "PBEsol": 3.42, "RPBE": 3.15, "optB86b-vdW": 3.23}, "agreement": "r²SCAN, PBEsol, RPBE and optB86b-vdW put the migration barrier from 3.01 to 3.27 eV, a spread of 8% of r²SCAN's value."}, "rates": {"about": "Each is log₁₀ of a rate in s⁻¹, as ν exp(−E/kT) with that functional's energy. ν is 3.3 THz, the frequency in a sine-shaped well of the limiting hop's r²SCAN height, length and mass. That leaves out the entropy and the number of equivalent hops, which can add two or more decades, and an error of 0.1 eV is 0.75 decades at 400 °C.", "one pair's passages over the highest saddle": {"100 °C": {"r²SCAN": -31.2, "PBEsol": -31.7, "RPBE": -28.1, "optB86b-vdW": -29.4}, "400 °C": {"r²SCAN": -11.7, "PBEsol": -12.0, "RPBE": -10.0, "optB86b-vdW": -10.7}, "800 °C": {"r²SCAN": -2.7, "PBEsol": -2.9, "RPBE": -1.6, "optB86b-vdW": -2.1}}, "one guest atom's, with equilibrium vacancies": {"100 °C": {"r²SCAN": -75.7, "PBEsol": -79.0, "RPBE": -70.0, "optB86b-vdW": -74.5}, "400 °C": {"r²SCAN": -36.4, "PBEsol": -38.2, "RPBE": -33.2, "optB86b-vdW": -35.7}, "800 °C": {"r²SCAN": -18.2, "PBEsol": -19.3, "RPBE": -16.2, "optB86b-vdW": -17.7}}}, "the lowest form, in r²SCAN": {"form": "The guest is on a site of Os, 0.0 Å from its centre. Empty site: Os (4.7 Å from the guest).", "guest's nearest atoms' distances, Å": {"Os": [2.67, 2.67, 2.67, 2.67, 2.68, 2.68, 2.73, 2.74, 2.74, 2.74, 2.74, 2.77]}, "guest's Bader charge, e": 0.5, "guest's Bader volume, Å³": 13.1, "guest's moment, μB": 0.0, "relaxation volume, Å³": -3.6, "atoms around the guest (x y z from it, Å)": "Os -1.37 -0.79 2.15; Os 1.38 -0.79 -2.15; Os 0.01 1.58 -2.16; Os 0.00 1.58 2.15; Os -1.37 -0.79 -2.16; Os 1.38 -0.79 2.15; Os -2.73 0.00 0.00; Os -1.37 2.37 -0.01; Os -1.36 -2.38 0.00; Os 1.37 2.38 0.00; Os 1.38 -2.37 0.01; Os 2.77 -0.01 0.00"}, "the highest saddle, in r²SCAN": {"on a hop in which": "an atom of Os moves 2.73 Å", "that atom's nearest atoms' distances, Å": {"Os": [2.41, 2.46, 2.47, 2.57, 2.83, 2.85, 2.85], "Re": [2.84]}, "guest's nearest atoms' distances, Å": {"Os": [2.67, 2.69, 2.69, 2.7, 2.71, 2.71, 2.73, 2.73, 2.76, 2.79, 2.81, 2.84]}, "guest's Bader charge, e": 0.46, "guest's Bader volume, Å³": 13.8, "guest's moment, μB": 0.0, "relaxation volume, Å³": -0.2, "atoms around the guest (x y z from it, Å)": "Os -1.44 -0.80 2.10; Os 1.31 -2.35 -0.06; Os -0.05 1.58 -2.17; Os 1.35 2.33 0.01; Os 1.33 -0.79 -2.22; Os -0.23 1.69 2.10; Os -1.40 -0.79 -2.20; Os 2.73 -0.01 -0.15; Os -1.41 -2.37 -0.05; Os -2.78 0.01 -0.06; Os -1.46 2.40 -0.06; Os 1.85 0.46 2.10"}, "path": {"about": "Energies here are r²SCAN's with the quicker settings, over form A, which is the lowest with the final ones. These hops can be repeated without end, and each round advances the guest by 1.37 Å along [0 1 0] on average.", "forms": {"A": {"energy, eV": 0.0, "form": "The guest is on a site of Os, 0.0 Å from its centre. Empty site: Os (4.7 Å from the guest)."}, "B": {"energy, eV": 0.02, "form": "The guest is on a site of Os, 0.02 Å from its centre. Empty site: Os (3.8 Å from the guest)."}, "C": {"energy, eV": 0.02, "form": "The guest is on a site of Os, 0.05 Å from its centre. Empty site: Os (2.6 Å from the guest)."}}, "hops": [{"from": "A", "to": "B", "in which": "an atom of Os moves 2.72 Å", "top, eV": 3.26}, {"from": "B", "to": "C", "in which": "an atom of Os moves 2.73 Å", "top, eV": 3.29}, {"from": "C", "to": "C", "in which": "the guest moves 2.59 Å", "top, eV": 3.19}, {"from": "C", "to": "B", "in which": "an atom of Os moves 2.73 Å", "top, eV": 3.29}, {"from": "B", "to": "A", "in which": "an atom of Os moves 2.72 Å", "top, eV": 3.26}]}, "run_times": ["r²SCAN relaxation of the perfect supercell, in our DFT code (96 atoms): 90 s on 16 vCPUs (AMD EPYC).", "r²SCAN single points at the full cutoff, on the fine mesh with a search for lower electronic states, and on the coarse mesh, in our DFT code, 2 runs (95 to 96 atoms): 1,422 to 1,762 s each on 16 vCPUs (AMD EPYC).", "single points in PBEsol, RPBE, optB86b-vdW, in our DFT code, 2 runs (95 to 96 atoms): 238 to 382 s each on 8 vCPUs (AMD EPYC).", "relaxations of a reference crystal or molecule in each functional, in our DFT code, 4 runs (2 atoms): 10 to 21 s each on 8 vCPUs (AMD EPYC).", "a search for forms and paths with the learned potential PET-OMat-S 1.0, which only proposes structures (95 atoms): 333 s on 8 vCPUs (AMD EPYC).", "a stretch of the search for the lowest path, which is many r²SCAN relaxations and elastic bands, in our DFT code (95 atoms): 352 s on one H100.", "r²SCAN single points at the full cutoff, on the fine mesh with a search for lower electronic states, and on the coarse mesh, in our DFT code, 10 runs (95 to 96 atoms): 41 to 70 s each on one H100.", "single points in PBEsol, RPBE, optB86b-vdW, in our DFT code, 2 runs (95 to 96 atoms): 16 to 123 s each on one H100.", "a search for single sites' forms with the learned potential PET-OMat-S 1.0, which only proposes structures, 2 runs (95 to 96 atoms): 37 to 122 s each on 4 vCPUs (AMD EPYC).", "r²SCAN relaxations of one site, in our DFT code, 2 runs (95 to 96 atoms): 135 to 464 s each on 8 vCPUs (AMD EPYC, AMD EPYC 9755)."]}